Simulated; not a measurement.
{"formula": "NiV3O8", "space_group": "C2", "property": "relaxed structure and formation energy", "method": {"name": "r²SCAN+U (U = 2.4 eV on Ni and 1 eV on V)", "program": "dft", "known_error": "On oxides and halides with a U in our tests, it missed measured formation enthalpies by 0.03 eV per atom and volumes by 1% on average. Its competing phases and elements may have used any of our builds. Put on one zero, their energies agreed within 0.13 meV per atom in nine of ten, but about one magnetic run in fifty ended in another state."}, "notes": ["The hull is built from a list of measured and predicted phases of these elements, in the same method. Most of those were relaxed by a learned potential and then loosely by DFT, which in a few left the potential's cell as it was.", "The energies of the metals with a U, and of O₂, F₂ and Cl₂, each have a shift that is fitted to measured formation enthalpies.", "A label such as V1 counts that element's sites, in the structure's order.", "The formation energy is relative to Ni's fitted energy, V's fitted energy and O₂'s fitted energy.", "Its gap is called direct or indirect in the zone of the magnetic cell, which is twice as large as the crystal's primitive cell and folds its bands.", "In our tests on oxides, the gap in r²SCAN with a U missed measured ones by 0.5 eV on average, and was about as often too wide as too narrow.", "r²SCAN+U can choose the wrong magnetic order, or give one to a crystal that really has none."], "caution": "Some of these results are doubtful; see the notes after them.", "values": {"formation_energy_eV_per_atom": -2.08, "energy_above_hull_meV_per_atom": 117, "band_gap_eV": 0.92, "gap_is_direct": false, "least_direct_gap_eV": 0.94, "density_g_per_cm3": 2.44, "volume_Å3_per_atom": 19.29, "magnetic_order": "antiferromagnetic", "kind_of_order_is_decided_in_this_method": true, "net_moment_μB_per_formula_unit": 0.0, "dimensions_of_bonding": 3, "is_polar": true, "nearest_neighbours_Å": {"V–O": 1.66, "Ni–O": 1.92}, "neighbours": {"Ni": "4 O at 1.92 Å [NiO₄, with angles of 103, 104, 105 and 134°]", "V1": "4 O (2 at 1.76 and 2 at 1.77 Å) [VO₄ tetrahedron]", "V2": "4 O (2 at 1.66, 1 at 1.77 and 1 at 1.78 Å) [VO₄ tetrahedron]", "O1 and O3": "2 V at 1.76 to 1.78 Å (147 to 150° apart)", "O2 and O4": "1 V at 1.66 Å and 1 Ni at 1.92 Å (V–O–Ni 148 to 149°)"}, "shortest_distances_of_other_pairs_Å": {"V–V": 3.39, "Ni–V": 3.43}, "lowest_mixture_of_other_formulas": [{"formula": "V6O13", "space_group": "C2/m", "share_of_atoms": 0.396, "formation_energy_eV_per_atom": -2.405, "structure_is_from": "the Materials Project"}, {"formula": "NiV2O6", "space_group": "P-1", "share_of_atoms": 0.375, "formation_energy_eV_per_atom": -2.107, "structure_is_from": "the Materials Project"}, {"formula": "Ni2V2O7", "space_group": "P2_1/c", "share_of_atoms": 0.229, "formation_energy_eV_per_atom": -1.987, "structure_is_from": "the Materials Project"}], "energy_above_that_mixture_meV_per_atom": 117}, "structure": {"cell": {"a": 8.132, "b": 7.558, "c": 7.542, "beta": 92.91}, "sites": [["Ni", "2a", 0, 0, 0], ["V", "2b", 0, 0.6321, 0.5], ["V", "4c", 0.1935, 0.327, 0.2481], ["O", "4c", 0.0666, 0.4998, 0.3257], ["O", "4c", 0.0772, 0.1556, 0.1871], ["O", "4c", 0.1679, 0.7672, 0.5732], ["O", "4c", 0.1999, 0.9001, 0.9188]], "relaxed_in": "r²SCAN+U (U = 2.4 eV on Ni and 1 eV on V)", "before_relaxation": {"source": "a calculated one from the Alexandria database", "space_group": "C2", "cell": {"a": 8.307, "b": 7.88, "c": 7.77, "beta": 92.36}, "sites": [["Ni", "2a", 0, 0, 0], ["V", "2b", 0, 0.6085, 0.5], ["V", "4c", 0.2019, 0.3117, 0.2509], ["O", "4c", 0.0737, 0.4755, 0.3325], ["O", "4c", 0.0876, 0.1468, 0.1804], ["O", "4c", 0.1644, 0.7434, 0.5748], ["O", "4c", 0.1884, 0.8917, 0.9085]]}}, "notes_on_the_results": {"notes": ["DFT reaches this structure both by itself and after a learned potential has taken the relaxation's first steps. No distortion of lower symmetry was looked for, except any that an order of spins or orbitals brings, so the crystal may be unstable against one.", "Through its 4 O, Ni shares corners with 4 V. Through its 4 O, V1 shares corners with 4 V (V–O–V 147 to 150°). Through its 4 O, V2 shares corners with 2 Ni and 2 V (V–O–V 147 to 150°).", "Another structure of this formula, one from the Materials Project in space group Cm, lies 57 meV per atom below the crystal. That structure has a formation energy of −2.137 eV per atom and 11.3 Å³ per atom, and is listed with 12 atoms in its primitive cell. On its own mesh of k-points, that structure's gap is 0.4 eV in r²SCAN+U (a full calculation may find another magnetic order, and a gap that differs by about 1 eV).", "In rougher runs, whose k-points may differ, another magnetic order lies only 2.9 meV per magnetic atom above the one that is given, and has a gap in r²SCAN+U that is about 0.4 eV narrower.", "Occupations of the d shells' natural orbitals, out of 1 for each spin, with U = 2.4 eV on Ni and 1 eV on V: Ni, majority 0.99 × 4, 0.98 and minority 0.99 × 2, 0.98, 0.13, 0.12; V1, majority 0.90, 0.30, 0.28 × 2, 0.26 and minority 0.27, 0.26, 0.25, 0.23, 0.16; V2, majority 0.36, 0.34, 0.32, 0.31, 0.29 and minority 0.36, 0.35, 0.33, 0.31, 0.26.", "The electrons with a U may settle in several states, and this is the lowest that a search found in this cell."]}, "run_times": {"relaxation_and_ground_state": ["The learned potential PET-OMat, first guess at the structure, which DFT may not use (12 atoms): 13 s on 4 vCPUs (AMD EPYC).", "r²SCAN+U single point, 12 runs: from 18 s (12 atoms, 60 k-points, light settings) to 35 s (12 atoms, 64 k-points, spin-polarised, light settings) on 4 vCPUs (AMD EPYC), summing to 5.3 min.", "r²SCAN+U single point, 15 runs: from 18 s (12 atoms, 384 k-points) to 43 s (24 atoms, 96 k-points, spin-polarised) on 16 vCPUs (AMD EPYC), summing to 6.6 min.", "r²SCAN+U search for the lowest filling of the orbitals, 3 runs (spin-polarised, light settings): from 35 s (24 atoms, 8 k-points) to 86 s (12 atoms, 8 k-points) on 4 vCPUs (AMD EPYC), summing to 3.2 min.", "r²SCAN+U relaxation, 6 runs (12 atoms): from 11 s (192 k-points, 2 steps) to 55 s (72 k-points, spin-polarised, 12 steps) on 16 vCPUs (AMD EPYC), summing to 2.8 min.", "r²SCAN+U single point with band energies, 3 runs (24 atoms, 96 k-points, spin-polarised): from 27 s (bands at 10 k-points) to 90 s (bands at 115 k-points) on 16 vCPUs (AMD EPYC), summing to 2.8 min.", "Together these used 3.8 vCPU-hours."]}}